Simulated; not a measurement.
{"formula": "Sr5La6Nb4O24", "space_group": "C2/c", "property": "relaxed structure and formation energy", "method": {"name": "r²SCAN", "program": "dft", "known_error": "On oxides and halides in our tests, it missed measured formation enthalpies by 0.07 eV per atom and volumes by 1% on average. Its competing phases and elements may have used any of our builds. Put on one zero, their energies agreed within 0.13 meV per atom in nine of ten, but about one magnetic run in fifty ended in another state."}, "notes": ["The hull is built from a list of measured and predicted phases of these elements, in the same method. Most of those were relaxed by a learned potential and then loosely by DFT, which in a few left the potential's cell as it was.", "In our tests the cohesive energies of 22 transition metals missed by 0.4 eV per atom on average, and a compound carries its elements' errors in proportion.", "A label such as Sr1 counts that element's sites, in the structure's order.", "Our list of phases has no other structure of this formula, so none was compared.", "The relaxed crystal is itself among the listed phases, one from the Materials Project.", "In a wide-gap oxide of Ti, V, Nb, Ta, Mo or W, the gap in r²SCAN is typically 0 to 15% below the measured edge of absorption, by our tests."], "values": {"formation_energy_eV_per_atom": -3.395, "energy_above_hull_meV_per_atom": 3, "cohesive_energy_eV_per_atom": 6.64, "band_gap_eV": 3.64, "gap_is_direct": true, "least_direct_gap_eV": 3.64, "density_g_per_cm3": 6.0, "volume_Å3_per_atom": 14.38, "magnetic_order": "none", "dimensions_of_bonding": 3, "is_polar": false, "nearest_neighbours_Å": {"Nb–O": 1.95, "La–O": 2.28, "Sr–O": 2.49}, "neighbours": {"Sr1 and Sr2": "8 O at 2.53 to 2.82 Å [2 more O at 3.28 to 3.33 Å]", "Sr3": "8 O at 2.52 to 2.93 Å [2 more O at 3.37 Å]", "Sr4": "9 O at 2.49 to 2.79 Å", "La1 and La3": "8 O at 2.28 to 2.95 Å", "La2": "9 O at 2.42 to 2.91 Å", "Nb1, Nb2, Nb3 and Nb4": "6 O at 1.95 to 2.04 Å [NbO₆ octahedron, angles 83 to 97°]", "O1, O8 and O12": "1 Nb at 1.97 to 1.99 Å, 2 La (1 at 2.38 to 2.56 and 1 at 2.73 to 2.92 Å) and 2 Sr at 2.52 to 2.82 Å", "O2": "1 Nb at 2.01 Å, 2 La at 2.44 Å and 1 Sr at 2.65 Å", "O3": "1 Nb at 2.00 Å, 1 La at 2.28 Å and 2 Sr at 2.53 and 2.62 Å", "O4": "1 Nb at 1.98 Å, 3 La (1 at 2.42, 1 at 2.78 and 1 at 2.87 Å) and 1 Sr at 2.68 Å", "O5": "1 Nb at 2.02 Å, 2 La at 2.28 and 2.56 Å and 1 Sr at 2.61 Å", "O6 and O11": "1 Nb at 1.95 to 2.04 Å, 2 La at 2.53 to 2.95 Å and 2 Sr at 2.49 to 2.79 Å", "O7": "1 Nb at 2.03 Å, 3 Sr (1 at 2.64, 1 at 2.69 and 1 at 2.93 Å) and 2 La at 2.66 and 2.69 Å", "O9": "1 Nb at 1.97 Å, 2 La at 2.40 and 2.91 Å and 3 Sr (1 at 2.77, 1 at 2.79 and 1 at 2.82 Å)", "O10": "1 Nb at 2.03 Å and 3 La (2 at 2.44 and 1 at 2.61 Å)"}, "shortest_distances_of_other_pairs_Å": {"La–Nb": 3.25, "Sr–Nb": 3.28, "Sr–La": 3.49, "La–La": 3.53, "Sr–Sr": 3.64}, "lowest_mixture_of_other_formulas": [{"formula": "Sr4Nb2O9", "space_group": "P6_3/m", "share_of_atoms": 0.481, "formation_energy_eV_per_atom": -3.182, "structure_is_from": "the Materials Project"}, {"formula": "La3NbO7", "space_group": "Pnma", "share_of_atoms": 0.423, "formation_energy_eV_per_atom": -3.578, "structure_is_from": "the Materials Project"}, {"formula": "La2O3", "space_group": "P-3m1", "share_of_atoms": 0.096, "formation_energy_eV_per_atom": -3.683, "structure_is_from": "the Materials Project"}], "energy_above_that_mixture_meV_per_atom": 3}, "structure": {"cell": {"a": 16.427, "b": 16.563, "c": 11.618, "beta": 134.78}, "sites": [["Sr", "4e", 0, 0.1131, 0.25], ["Sr", "4e", 0, 0.6353, 0.25], ["Sr", "4e", 0, 0.8555, 0.25], ["Sr", "8f", 0.2331, 0.1148, 0.7775], ["La", "8f", 0.0242, 0.2843, 0.4815], ["La", "8f", 0.2033, 0.1337, 0.1864], ["La", "8f", 0.2072, 0.4668, 0.4334], ["Nb", "4a", 0, 0, 0], ["Nb", "4b", 0, 0.5, 0], ["Nb", "4c", 0.25, 0.25, 0], ["Nb", "4d", 0.25, 0.25, 0.5], ["O", "8f", 0.0051, 0.1175, 0.5414], ["O", "8f", 0.0802, 0.4092, 0.1621], ["O", "8f", 0.1014, 0.4716, 0.9679], ["O", "8f", 0.1136, 0.4256, 0.6823], ["O", "8f", 0.1197, 0.2232, 0.2617], ["O", "8f", 0.1245, 0.0267, 0.2418], ["O", "8f", 0.1299, 0.2676, 1.0046], ["O", "8f", 0.1288, 0.0085, 0.5194], ["O", "8f", 0.1343, 0.2572, 0.7612], ["O", "8f", 0.1724, 0.3427, 0.506], ["O", "8f", 0.1736, 0.1785, 0.5333], ["O", "8f", 0.2186, 0.1322, 0.9816]], "relaxed_in": "r²SCAN", "before_relaxation": {"source": "a calculated one from the Materials Project", "space_group": "C2/c", "cell": {"a": 16.581, "b": 16.741, "c": 11.736, "beta": 134.76}, "sites": [["Sr", "4e", 0, 0.1156, 0.25], ["Sr", "4e", 0, 0.635, 0.25], ["Sr", "4e", 0, 0.874, 0.25], ["Sr", "8f", 0.2339, 0.1155, 0.7793], ["La", "8f", 0.0223, 0.2851, 0.4819], ["La", "8f", 0.2038, 0.134, 0.1858], ["La", "8f", 0.2076, 0.4644, 0.4338], ["Nb", "4a", 0, 0, 0], ["Nb", "4b", 0, 0.5, 0], ["Nb", "4c", 0.25, 0.25, 0], ["Nb", "4d", 0.25, 0.25, 0.5], ["O", "8f", 0.0054, 0.1186, 0.5394], ["O", "8f", 0.0822, 0.409, 0.1642], ["O", "8f", 0.1039, 0.4739, 0.9695], ["O", "8f", 0.1123, 0.4239, 0.682], ["O", "8f", 0.1185, 0.223, 0.2597], ["O", "8f", 0.1227, 0.0255, 0.2434], ["O", "8f", 0.127, 0.2709, 0.9999], ["O", "8f", 0.1309, 0.0053, 0.5214], ["O", "8f", 0.1412, 0.2581, 0.7605], ["O", "8f", 0.1707, 0.3417, 0.5078], ["O", "8f", 0.1772, 0.1742, 0.5346], ["O", "8f", 0.2153, 0.132, 0.98]]}}, "notes_on_the_results": {"notes": ["DFT reaches this structure both by itself and after a learned potential has taken the relaxation's first steps. No distortion of lower symmetry was looked for, except any that an order of spins or orbitals brings, so the crystal may be unstable against one.", "Through its 8 to 9 O, each Sr shares faces with 0 to 3 Sr, 2 to 4 La and 0 to 2 Nb, edges with 0 to 2 Sr, 0 to 4 La and 0 to 4 Nb, and corners with 2 to 3 Sr, 2 to 4 La and 0 to 2 Nb. Through its 8 O, La1 shares faces with 3 Sr and 2 La, edges with 2 Sr and 2 Nb, and corners with 4 La and 4 Nb. Through its 9 O, La2 shares faces with 1 Sr, 3 La and 2 Nb, edges with 4 Sr, 1 La and 1 Nb, and corners with 5 Sr and 1 Nb. Through its 8 O, La3 shares faces with 3 Sr and 1 La, edges with 1 Sr, 1 La and 2 Nb, and corners with 1 Sr, 4 La and 4 Nb. Through its 6 O, each Nb shares faces with 0 to 4 Sr and 0 to 2 La, edges with 2 to 4 Sr and 0 to 6 La, and corners with 0 to 2 Sr and 2 to 6 La.", "The formation energy is relative to fcc Sr (ferromagnetic in r²SCAN, unlike the real metal; the moments lower that metal by about 8 meV per Sr atom), double hcp La, bcc Nb and O₂ molecules.", "No moments survive from a start with parallel spins.", "The band gap is direct, at Γ."]}, "run_times": {"relaxation_and_ground_state": ["The learned potential PET-MAD, first guess at the structure, which DFT may not use (78 atoms): 22 s on 4 vCPUs (AMD EPYC).", "r²SCAN single point, 3 runs (78 atoms): from 62 s to 1.7 min (both of those: 2×2×2 k-mesh, spin-polarised) on 4 vCPUs, summing to 4.2 min.", "r²SCAN relaxation, 2 runs (78 atoms): 43 s (8 k-points, 6 steps) and 49 s (2×2×2 k-mesh, 5 steps) on 4 vCPUs (AMD EPYC).", "r²SCAN single point with band energies, 4 runs (78 atoms, 2×2×2 k-mesh): from 25 s (bands at 22 k-points) to 57 s (bands at 17 k-points) on 16 vCPUs, summing to 2.7 min.", "Together these used 68 vCPU-minutes."]}}